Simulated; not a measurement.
{"formula": "Ag3Zn4In", "space_group": "Pmma", "property": "optical response and colour of a metal", "method": {"name": "r²SCAN", "program": "dft", "known_error": "In our tests on 21 metals, its reflectance near 633 nm missed the measured one by 4 percentage points in the median, but by 19 to 28 in copper, TiN and AuAl₂, and in an earlier test by 38 in VN."}, "notes": ["The spectrum is that of independent particles, without local fields or spin–orbit coupling. The free electrons' damping isn't calculated, but taken as 0.1 eV. The transitions between bands are smeared by 0.1 eV, and their lifetimes, which would smooth peaks and dips, are left out.", "A reflectance is a flat surface's at normal incidence, and the colour is that of its mirror reflection in daylight. They and ε are means over polarisations. The film is free-standing and has that mean ε, and the sunlight is AM1.5G. The sphere is far smaller than the wavelength, and a value for a range is a mean over photon energy.", "r²SCAN puts the filled d bands of Ag too high, so any transitions from them begin too low, in a true metal by some tenths of an eV.", "The lowest plasmon is taken as the first energy at which ε₁ rises through zero with an ε₂ under 2, or under 5 if that zero is sharp. The strongest peak of energy loss can lie far higher. Over 8 eV ε₁ often grazes zero, so the plasmon can be many eV wide, and another zero could have counted. Its energy hasn't been tested against measurement."], "structure": {"cell": {"a": 9.055, "b": 5.811, "c": 4.997}, "sites": [["Ag", "2a", 0, 0, 0], ["Ag", "2e", 0.25, 0, 0.3422], ["Ag", "2f", 0.25, 0.5, 0.3638], ["Zn", "4h", 0, 0.2373, 0.5], ["Zn", "4k", 0.25, 0.2336, 0.826], ["In", "2b", 0, 0.5, 0]], "relaxed_in": "r²SCAN", "starting_structure": "a calculated one from the Alexandria database"}, "values": {"unscreened_plasma_energy_of_free_electrons_eV": 7.7, "least_unscreened_plasma_energy_over_polarisations_eV": 7.54, "polarisation_of_plasmon_and_onset": "none, as they are those of the mean ε", "lowest_plasmon_eV": 10.64, "interband_onset_eV": null, "reflectance_percent": {"450 nm": 80, "550 nm": 78, "633 nm": 77, "650 nm": 77}, "permittivity_at_633_nm": {"ε1": -25, "ε2": 27}, "interband_ε2": {"0.5 eV": 71, "0.75 eV": 32, "1 eV": 24, "1.25 eV": 28, "1.5 eV": 38, "2 eV": 25, "3 eV": 7.5, "5 eV": 2.4}, "plasmonic_quality_−ε1/ε2_at_633_nm": 0.93, "colour_CIELAB": {"L*": 91, "a*": 0, "b*": -1, "C*": 1}, "sunlight_absorbed_by_an_opaque_piece_percent": 20, "daylight_through_a_10_nm_film_percent": 15, "width_of_hyperbolic_range_eV": 0.0, "absorption_of_a_small_sphere_in_water_um2_per_um3": {"400 to 700 nm": 8.1, "700 to 1350 nm": 2.8}, "mean_interband_ε2_from_800_to_2500_nm": 34}, "ground_state": {"method": "r²SCAN", "program": "dft", "energy_above_hull_meV_per_atom": 67, "magnetic_order": "none"}, "notes_on_the_results": {"notes": ["The free electrons' plasma energy is 7.70 eV (8.0 along a, 7.5 along b and 7.5 along c). With the transitions between bands, the lowest plasmon lies at 10.64 eV, where the mean ε₁ rises through zero and ε₂, with the free electrons' part, is 1.3.", "Up to 8 eV, the mean ε₂ of the transitions between bands has a local peak of 38 at 1.5 eV. It is already over 1 at 0.3 eV, the lowest energy that is looked at, so no onset is given. A clear window, in which it stays under 1 just above the plasmon, is looked for only where the plasmon lies under 5 eV.", "At 633 nm, depending on the polarisation, it reflects 75% along a, 77% along b and 80% along c, a contrast of 4 points by the unrounded values.", "The absorption of a small sphere of it in water has no strong, clear peak between 0.5 and 5 eV, but rises to 223 μm² per μm³ by 5 eV. The sphere's plasmon needs ε₁ near −3.5 and a small ε₂."]}, "run_times": {"this_property": ["r²SCAN single point with independent-particle optics (16 atoms, 224 k-points, 112-point k-mesh for the optics, 199 bands, k·p interpolation between the k-points): 5.9 min on 4 vCPUs (Intel Xeon)."]}}